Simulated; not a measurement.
{"formula": "Bi2Ge3O9", "space_group": "P6_3/m", "property": "the elastic constants, and the bulk, shear and Young's moduli", "method": {"name": "small strains, starting from the crystal as relaxed in BEEF-vdW", "program": "VASP 6.6.1", "run_in": "BEEF-vdW", "as_run": ["VASP strained the relaxed crystal, in BEEF-vdW."], "in_general": "The cell is strained slightly along each independent direction, its atoms are relaxed, and the elastic constants are read from the stresses, in the ground state's own method and magnetic order. The moduli are Hill's means for a dense polycrystal at 0 K. They say how a perfect crystal gives at first, and nothing of when it yields or breaks. Our DFT code, VASP or ABINIT gives the forces and stresses, and our own scripts fit the constants to them. Outside our DFT code they also relax the atoms, and they correct VASP's stress for its cutoff."}, "notes": ["VASP strained the relaxed crystal, in BEEF-vdW."], "structure": {"cell": {"a": 7.156, "c": 10.203}, "sites": [["Bi", "4f", "1/3", "2/3", 0.0164], ["Ge", "6h", 0.287, 0.0694, 0.25], ["O", "6h", 0.0626, 0.7981, 0.25], ["O", "12i", 0.0747, 0.651, 0.6053]], "relaxed_in": "BEEF-vdW", "starting_structure": "a measured one from the Crystallography Open Database"}, "values": {"bulk_modulus_in_GPa": 36, "shear_modulus_in_GPa": 29, "Young's_modulus_in_GPa": 68}, "notes_on_the_results": {"notes": ["Elastic constants in GPa (atoms relaxed under strains of about 1%, x along a and y in the plane of a and b): C₁₁ = 83.9, C₁₂ = 8.1, C₁₃ = 19.6, C₃₃ = 59.8, C₄₄ = 24.5.", "A polycrystal, by Hill's mean: bulk modulus 35.7 GPa, shear modulus 28.6 GPa, Young's modulus 67.7 GPa, Poisson's ratio 0.18."]}, "run_times": {"this_calculation": ["The learned potential PET-OMat, finite-difference Hessian to precondition DFT's relaxation, 5 runs (28 atoms): 8 to 13 s each on 4 vCPUs (Intel Xeon), summing to 51 s.", "VASP, BEEF-vdW relaxation in a fixed cell for the elastic constants, 5 runs (28 atoms, 48 k-points): from 2.8 min (1 step) to 22 min (3 steps) on 32 vCPUs, summing to 51 min.", "Together these used 27 vCPU-hours."]}}